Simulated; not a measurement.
{"formula": "MgCo4Zn8", "space_group": "I4/mmm", "property": "magnetocrystalline anisotropy and orbital moments", "method": {"name": "r²SCAN with spin–orbit coupling, in the projected form, by second variation, summed by tetrahedra, without the spins' canting", "program": "dft", "known_error": "On 20 ferromagnetic metals in our tests, given their measured structures and orders, it had the measured easy direction for 16 and the anisotropy constant within a factor of two for 10, but another order can reverse its sign. r²SCAN has no unique form for spins that can tilt. On 60 random magnets with small cells, in the DFT code but with smearing, older PAW data and coarser k-meshes, the spin–orbit part in its multicollinear form, which we trust less, differed from the projected form's by a median of 21%, and had the other sign for 6."}, "notes": ["The anisotropy is for 0 K, and includes the dipolar energy. We haven't tested the orbital moments against measurements.", "The remaining notes are on the crystal's structure and ground state.", "r²SCAN puts the magnetic metals Cr, Fe and Co too low in energy beside many of their compounds, so one that has been made can seem unstable, most of all where that element is among its competing phases.", "r²SCAN can give a metal moments that are too large, or that the real one lacks, and can choose the wrong order."], "caution": "The crystal's structure or ground state is in some doubt; see the notes after the results.", "values": {"anisotropy_constant_MJ_per_m3": -0.11, "anisotropy_energy_meV_per_magnetic_atom": -0.031, "easy_plane_at_right_angles_to": "c", "direction_is_clear_of_the_k_point_error": true, "field_that_turns_it_out_of_the_plane_T": 0.79, "spin_magnetisation_T": 0.36, "orbital_moments_μB": {"spins along c": {"Co": 0.057}, "spins along a": {"Co": 0.074}}}, "structure": {"cell": {"a": 8.515, "c": 4.893}, "sites": [["Mg", "2a", 0, 0, 0], ["Co", "8f", 0.25, 0.25, 0.25], ["Zn", "8i", 0.3286, 0, 0], ["Zn", "8j", 0.2764, 0.5, 0]], "relaxed_in": "r²SCAN", "starting_structure": "a calculated one from the Alexandria database"}, "ground_state": {"method": "r²SCAN", "program": "dft", "energy_above_hull_meV_per_atom": 32, "magnetic_order": "ferromagnetic", "kind_of_order_is_decided_in_this_method": false}, "notes_on_the_results": {"notes": ["Spin–orbit coupling is added to the collinear state by second variation. In r²SCAN the spin moments within atomic spheres are Co 1.50 μB.", "The spins lie in the plane at right angles to c. Along c they cost 0.0314 meV per magnetic atom more, so K = −0.113 MJ/m³, to within about 0.011 from the k-points and how they are summed.", "In meV per magnetic atom, the energy along a less that along c is made of −0.056 from spin–orbit coupling in second variation with smearing, +0.006 from removing the smearing and +0.019 from the dipolar fields between the atoms (without a sample's shape). Half the change in each element's spin–orbit energy is Mg −0.001, Co −0.109, Zn +0.049. That splits what two elements cause together equally between them, and would add up to the first part if second order were exact.", "Orbital moments are means over a site's atoms, projected on orthogonalised (Löwdin) atomic orbitals, in second variation, and positive where parallel to the atom's spin.", "As a magnet it has no easy axis, and so no magnetic hardness.", "The dipolar part is summed over the spin density of the run without spin–orbit coupling. It leaves out each atom's field on itself, taking an atom to be all the points that lie nearest to it.", "In its projected form, r²SCAN sees the spin density only along the direction that is being tested, so a tilt of the spins away from that direction has no exchange field. Symmetry lets the spins cant when they lie along some of these directions. The projected form leaves out the energy of that canting, which can exceed the whole anisotropy, and reverse its sign.", "By the DFT code's own check, the state without spin–orbit coupling may be unstable. No lower one was sought, and it could have another anisotropy.", "The finest k-mesh has 2,880 points. The directions' energies are summed on it by tetrahedra, which have no smearing but converge more slowly with the k-mesh. The density, the spin and orbital moments and the elements' shares have a Gaussian smearing of 0.1 eV. The PAW data and the cutoff, of 561 eV, are the defaults of the DFT code.", "The remaining notes are on the crystal's structure and ground state.", "The magnetic order is undecided, since the lowest states are too close to rank with confidence."]}, "run_times": {"this_property": ["r²SCAN single point (13 atoms, 360 k-points, spin-polarised): 65 s on 4 vCPUs (Intel Xeon).", "NumPy and SciPy, dipolar sum over the spin density: 15 s on 4 vCPUs (Intel Xeon).", "r²SCAN single point with force-theorem magnetic anisotropy, continued from the converged state (13 atoms, 360 k-points, 2,880-point k-mesh for the non-self-consistent bands, spin-polarised): 11 min on 4 vCPUs (Intel Xeon).", "Together these used 49 vCPU-minutes."]}}